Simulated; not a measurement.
{"formula": "SrRuIrGa2", "space_group": "I-4m2", "property": "Bader charges", "method": {"name": "r²SCAN, with Bader's analysis of the density", "program": "our DFT code", "known_error": "In our tests on over 100 crystals, our DFT code's and VASP's mean charges of an element differed by 0.01 e in the median, and by about 0.3 e at most, in perchlorates, where our DFT code's match a calculation with all the electrons."}, "notes": ["A Bader charge is not an oxidation state: in a salt it's usually smaller, and in an alloy it also counts how the atoms share the space.", "Our own script averages the atoms' charges, and gives any maximum of the density on a bond between two like atoms of a non-metal or metalloid to those atoms.", "Electrons between the atoms, as in an electride, count as an atom's unless the density has a maximum there.", "The values leave out spin–orbit coupling."], "values": {"mean_charges_e": {"Sr": 1.41, "Ru": -0.53, "Ir": -1.09, "Ga": 0.1}, "mean_basin_volumes_Å3": {"Sr": 17.9, "Ru": 20.7, "Ir": 23.9, "Ga": 16.8}}, "structure": {"cell": {"a": 4.292, "c": 10.423}, "sites": [["Sr", "2a", 0, 0, 0], ["Ru", "2c", 0, 0.5, 0.25], ["Ir", "2d", 0, 0.5, 0.75], ["Ga", "4e", 0, 0, 0.3675]], "relaxed_in": "r²SCAN", "starting_structure": "a calculated one from the Alexandria database"}, "ground_state": {"method": "r²SCAN", "program": "our DFT code", "energy_above_hull_meV_per_atom": 64, "magnetic_order": "none"}, "run_times": {"this_property": ["Our DFT code, r²SCAN single point with Bader charges (5 atoms, 972 k-points): 23 s on 4 vCPUs (Intel Xeon)."]}}